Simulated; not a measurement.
{"formula": "Sc2Zr4Al3N3", "space_group": "C2/c", "property": "Bader charges", "method": {"name": "r²SCAN, with Bader's analysis of the density", "program": "our DFT code", "known_error": "In our tests on over 100 crystals, our DFT code's and VASP's mean charges of an element differed by 0.01 e in the median, and by about 0.3 e at most, in perchlorates, where our DFT code's match a calculation with all the electrons."}, "notes": ["A Bader charge is not an oxidation state: in a salt it's usually smaller, and in an alloy it also counts how the atoms share the space.", "Our own script averages the atoms' charges, and gives any maximum of the density on a bond between two like atoms of a non-metal or metalloid to those atoms.", "Electrons between the atoms, as in an electride, count as an atom's unless the density has a maximum there."], "structure": {"cell": {"a": 9.741, "b": 5.625, "c": 14.699, "beta": 102.75}, "sites": [["Sc", "8f", 0.054, 0.0826, 0.9145], ["Zr", "8f", 0.1121, 0.4156, 0.0865], ["Zr", "8f", 0.2218, 0.4173, 0.4135], ["Al", "4e", 0, 0.5781, 0.25], ["Al", "8f", 0.1698, 0.0865, 0.2503], ["N", "4c", 0.25, 0.25, 0], ["N", "8f", 0.0829, 0.2486, 0.5]], "relaxed_in": "r²SCAN", "starting_structure": "a calculated one from the Open Quantum Materials Database"}, "values": {"mean_charges_e": {"Sc": 1.55, "Zr": 1.48, "Al": -1.04, "N": -1.97}, "mean_basin_volumes_Å3": {"Sc": 10.7, "Zr": 14.8, "Al": 25.7, "N": 12.9}}, "ground_state": {"method": "r²SCAN", "program": "our DFT code", "energy_above_hull_meV_per_atom": 121, "magnetic_order": "none"}, "run_times": {"this_property": ["Our DFT code, r²SCAN single point with Bader charges (24 atoms, 243 k-points): 46 s on 16 vCPUs (Intel Xeon)."]}}